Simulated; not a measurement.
{"formula": "NaB3H8", "space_group": "Pmn2_1", "property": "Seebeck coefficient against doping and temperature", "of": {"carriers": "electrons"}, "method": {"name": "Boltzmann equation at a constant relaxation time, on r²SCAN's bands with spin–orbit coupling and without rVV10", "program": "The DFT code and BoltzTraP2 26.3.1", "known_error": "In our only tests with gaps over 1 eV in r²SCAN, on three oxides and TiCoSb, whose gaps reach 2.2 eV, it fell short of all 14 measured coefficients, typically by a third."}, "notes": ["BoltzTraP2 interpolated the bands from 177 k-points that symmetry leaves distinct, and misses further points near the edges by about 2 meV.", "Each mass is that of one parabolic band with as many electrons and the same conductivity or Seebeck coefficient.", "The values without an axis are for grains of all orientations side by side.", "While one sign of carrier conducts, the coefficient depends on how the relaxation time changes with energy, and not on its length. The second set of values has scattering in proportion to the density of states, which in doped crystals missed measurements by more, nearly always falling short, and sometimes had the wrong sign.", "The highest power factor is sought among the dopings of 10¹⁷ to 10²¹ per cm³ that give the coefficient the carriers' own sign, and leave the Fermi level within 0.5 eV of the gap.", "Doping only moves the Fermi level in the static crystal's bands, which is crude at 10²¹ per cm³. Phonon drag and polarons are left out, and whether the crystal can be so doped or so heated isn't calculated.", "The remaining notes are on the crystal's structure and ground state.", "The gap in r²SCAN+rVV10 is typically 20 to 30% too narrow, by our tests."], "caution": "The crystal's structure or ground state is in some doubt; see the notes after the results.", "values": {"net_doping_per_cm3": [1e+18, 1e+19, 1e+20, 1e+21], "seebeck_coefficient_microvolt_per_K": {"300 K": [-627, -429, -233, -67], "600 K": [-699, -501, -303, -118], "900 K": [-742, -543, -346, -155]}, "seebeck_coefficient_with_scattering_by_density_of_states_microvolt_per_K": {"300 K": [-602, -404, -212, -49], "600 K": [-671, -473, -276, -88], "900 K": [-709, -510, -313, -121]}, "seebeck_coefficient_by_axis_microvolt_per_K": {"a": {"300 K": [-623, -424, -228, -61], "600 K": [-690, -492, -294, -106], "900 K": [-726, -528, -330, -136]}, "b": {"300 K": [-633, -435, -241, -73], "600 K": [-708, -510, -313, -125], "900 K": [-757, -558, -361, -173]}, "c": {"300 K": [-630, -431, -235, -69], "600 K": [-704, -506, -308, -125], "900 K": [-749, -550, -353, -163]}}, "conductivity_over_relaxation_time_1e18_per_ohm_m_s": {"300 K": [0.015, 0.15, 1.5, 16], "600 K": [0.015, 0.15, 1.5, 15], "900 K": [0.015, 0.15, 1.5, 14]}, "conductivity_over_relaxation_time_by_axis_1e18_per_ohm_m_s": {"a": {"300 K": [0.019, 0.19, 1.9, 18], "600 K": [0.018, 0.18, 1.8, 17], "900 K": [0.017, 0.17, 1.7, 15]}, "b": {"300 K": [0.0068, 0.068, 0.69, 7.9], "600 K": [0.0073, 0.073, 0.74, 7.7], "900 K": [0.0075, 0.075, 0.76, 7.7]}, "c": {"300 K": [0.019, 0.2, 2.0, 21], "600 K": [0.02, 0.2, 2.0, 21], "900 K": [0.02, 0.2, 2.0, 20]}}, "fermi_level_above_the_conduction_band_bottom_eV": {"300 K": [-0.13, -0.07, 0.0, 0.13], "600 K": [-0.3, -0.18, -0.06, 0.12], "900 K": [-0.49, -0.31, -0.13, 0.1]}, "conductivity_mass_in_electron_masses": {"300 K": [1.9, 1.9, 1.9, 1.8], "600 K": [1.8, 1.8, 1.8, 1.9], "900 K": [1.9, 1.9, 1.9, 2.0]}, "seebeck_mass_in_electron_masses": {"300 K": [2.8, 2.8, 2.7, 2.3], "600 K": [2.5, 2.5, 2.4, 2.2], "900 K": [2.3, 2.3, 2.3, 2.1]}, "highest_power_factor_over_relaxation_time_1e10_W_per_m_K2_s": {"300 K": 9.6, "600 K": 22, "900 K": 35}, "doping_at_that_power_factor_per_cm3": {"300 K": 3e+20, "600 K": 6e+20, "900 K": 9e+20}, "seebeck_coefficient_at_that_power_factor_microvolt_per_K": {"300 K": -155, "600 K": -158, "900 K": -161}, "gap_of_these_bands_eV": 6.17}, "structure": {"cell": {"a": 7.587, "b": 5.768, "c": 4.394}, "sites": [["Na", "2a", 0, 0.0698, 0], ["B", "2a", 0, 0.496, 0.3828], ["B", "4b", 0.117, 0.7478, 0.5036], ["H", "2a", 0, 0.3206, 0.5338], ["H", "2a", 0, 0.4669, 0.1116], ["H", "4b", 0.1747, 0.7689, 0.7575], ["H", "4b", 0.1806, 0.5525, 0.4315], ["H", "4b", 0.1845, 0.8719, 0.3156]], "relaxed_in": "r²SCAN+rVV10", "starting_structure": "a measured one from the Crystallography Open Database"}, "ground_state": {"method": "r²SCAN+rVV10", "program": "dft", "energy_above_hull_meV_per_atom": 56, "magnetic_order": "none"}, "notes_on_the_results": {"notes": ["The bands have a gap of 6.17 eV, against a gap of 6.17 eV without spin–orbit coupling.", "Within 0.3 eV of their bottom, the conduction bands have minima at Γ (one valley).", "The remaining notes are on the crystal's structure and ground state.", "Its volume ends 8% smaller than in the measured structure from which it began, which is beyond the usual error."]}, "run_times": {"this_property": ["r²SCAN single point, 2 runs (24 atoms): 11 s (48 k-points) and 23 s (200 k-points) on 4 vCPUs (AMD EPYC).", "r²SCAN single point with band energies (24 atoms, 48 k-points, bands at 87 k-points): 10 s on 16 vCPUs (AMD EPYC).", "r²SCAN single point with band energies (24 atoms, 48 k-points, bands at 25 k-points): 11 s on 4 vCPUs (AMD EPYC).", "r²SCAN+SOC single point with band energies, 3 runs (24 atoms, 48 k-points): from 8 s (bands at 25 k-points) to 13 s (bands at 45 k-points) on 16 vCPUs, summing to 33 s.", "BoltzTraP2, band interpolation and Boltzmann transport (24 atoms, 11 bands, 177 irreducible k-points): 5 s on 4 vCPUs (AMD EPYC).", "BoltzTraP2, band interpolation and search for valleys (24 atoms, 11 bands, 177 irreducible k-points): 3 s on 4 vCPUs (AMD EPYC).", "Together these used 15 vCPU-minutes."]}}